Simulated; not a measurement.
{"formula": "YMnRuSi2", "space_group": "I-4m2", "property": "plasma frequency and Fermi velocity", "method": {"name": "r²SCAN", "program": "The DFT code and BoltzTraP2 26.3.1", "known_error": "In our tests on 28 metals, its plasma frequencies missed the measured ones by 13% in the median and were mostly too high, most of all in the magnets Fe and FeSn, at 1.7 and 2.6 times the measured."}, "notes": ["BoltzTraP2 interpolated the bands from 264 irreducible k-points. The sums over the Fermi surface are at 300 K, without spin–orbit coupling. The plasma frequency is Drude's, unscreened. All electrons are taken to have one mean free path λ, which isn't calculated. Correlations that make electrons heavier are left out.", "These are the figures of the magnetic order that is given, and can change much with that order.", "The remaining notes are on the crystal's structure and ground state.", "r²SCAN can give a metal moments that are too large, or that the real one lacks, and can choose the wrong order."], "structure": {"cell": {"a": 3.979, "c": 10.292}, "sites": [["Y", "2a", 0, 0, 0], ["Mn", "2c", 0, 0.5, 0.25], ["Ru", "2d", 0, 0.5, 0.75], ["Si", "4e", 0, 0, 0.3806]], "relaxed_in": "r²SCAN", "starting_structure": "a calculated one from the Open Quantum Materials Database"}, "values": {"plasma_frequency_eV": 3.75, "rms_fermi_velocity_1e5_m_per_s": 5.86, "resistivity_times_mean_free_path_1e-16_ohm_m2": 20.9, "lowest_plasma_frequency_eV": 3.56, "highest_plasma_frequency_eV": 4.11, "resistivity_times_mean_free_path_along_best_axis_1e-16_ohm_m2": 18.9, "resistivity_times_mean_free_path_along_worst_axis_1e-16_ohm_m2": 22.1, "spin_polarisation_of_current_percent": 43}, "ground_state": {"method": "r²SCAN", "program": "dft", "energy_above_hull_meV_per_atom": 0, "magnetic_order": "ferromagnetic"}, "notes_on_the_results": {"notes": ["The plasma frequency is 3.56 eV in the ab plane and 4.11 along c, with a root mean square of 3.75.", "The resistivity times λ is 22.1 × 10⁻¹⁶ Ω m² in the ab plane and 18.9 along c, with a harmonic mean of 20.9.", "The mean plasma frequency is 3.17 eV for the majority spin and 2.01 eV for the minority spin, which add in squares. In these sums the two spins have 0.17 and 0.08 states per eV and atom, with root-mean-square velocities of 6.02 and 5.51 × 10⁵ m/s. With one relaxation time, the current's spin polarisation is 43%, in favour of the majority spin."]}, "run_times": {"this_property": ["r²SCAN single point with band energies (5 atoms, 1,125 k-points, bands at 89 k-points, spin-polarised): 29 s on 4 vCPUs (AMD EPYC).", "r²SCAN single point with band energies, 2 runs (5 atoms, 1,125 k-points, spin-polarised): 12 s (bands at 264 k-points) and 14 s (bands at 320 k-points) on 16 vCPUs (AMD EPYC).", "BoltzTraP2, band interpolation and Boltzmann transport, 2 runs (5 atoms, 7 bands): 8 s (264 irreducible k-points) and 9 s (89 irreducible k-points) on 4 vCPUs (AMD EPYC).", "Together these used 10 vCPU-minutes."]}}